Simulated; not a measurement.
{"formula": "V15Al", "space_group": "Pm-3m", "property": "magnetic moments under pressure", "method": {"name": "r²SCAN, from cells of slightly less and more volume with the shape and atoms relaxed, at 0 K", "program": "dft", "known_error": "In our tests of r²SCAN on three strongly magnetic metals, the net moment's fall with pressure was within 12% of the measured one in two of them, but three times too small in YFe₂, and in 29 crystals whose d ln m/d ln V was 1 or more, another meta-GGA found no magnetic order in half, and typically differed by a factor of two in the rest."}, "caution": "The crystal's structure or ground state is in some doubt; see the notes after the results.", "values": {"log_moment_slope_with_log_volume": 7.72, "hydrostatic_bulk_modulus_GPa": 155}, "structure": {"cell": {"a": 6.005}, "sites": [["V", "1a", 0, 0, 0], ["V", "3c", 0, 0.5, 0.5], ["V", "3d", 0.5, 0, 0], ["V", "8g", 0.2435, 0.2435, 0.2435], ["Al", "1b", 0.5, 0.5, 0.5]], "relaxed_in": "r²SCAN", "starting_structure": "a guess, made by putting other elements into another crystal's structure, and relaxing or resizing it with learned potentials"}, "ground_state": {"method": "r²SCAN", "program": "dft", "energy_above_hull_meV_per_atom": 17, "magnetic_order": "antiferromagnetic", "kind_of_order_is_decided_in_this_method": false}, "notes_on_the_results": {"notes": ["With 2% less and more volume (steps of 0.02 in ln V), and the shape and atoms relaxed, in the same magnetic order, the pressure changes by +3.26 and −2.95 GPa, which is a bulk modulus of 155 GPa.", "The integral of the spin density's size, which is 0.58 μB per atom, changes by −15.31% when squeezed and by +15.58% when stretched, so d ln m/d ln V is 7.72.", "The remaining notes are on the crystal's structure and ground state.", "The magnetic order is undecided, since the lowest states are too close to rank with confidence. DFT often gives a metal weak moments that the real one lacks, so this one's may not be real.", "In its magnetic order, a distortion strains the crystal by up to 0.8% and shifts atoms by up to 0.02 Å, which is averaged out in the structure that is given."]}, "run_times": {"this_property": ["r²SCAN relaxation in a fixed cell, 5 runs (32 atoms, 6×6×6 k-mesh, spin-polarised): from 69 s (3 steps) to 2.0 min (4 steps) on 16 vCPUs (AMD EPYC), summing to 8.7 min."]}}